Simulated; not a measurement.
{"subject": "Diffusion of one Mo adatom on W(110) with Cr in a quarter of its top layer", "series": ["Adatoms on W(110) with Cr in a quarter of its top layer, in which the adatom changes", "Mo adatoms on W(110), with a solute in a quarter of its top layer, in which the solute changes"], "substrate": "The cell has Cr₄W₆₀ and one adatom, in 10.93 × 10.93 Å at 109°, and is 22.2 Å high. It was cut from the bcc crystal (a = 3.154 Å in PBEsol), with close-packed rows along x, and its lowest 32 atoms are held. The added element's arrangement is a chosen model, p(2×2), and wasn't compared with others, such as mixed, clustered or misfitted ones. The clean slab was relaxed in each semilocal method, also from one random shake, which found nothing lower by over 0.02 eV. No other reconstruction was tried, whatever the real face does.", "method": {"PBEsol": "Plane-wave PAW in the DFT code, with a cutoff of 420 eV (the middle of a smooth one), 3 × 3 k-points centred on Γ, Gaussian smearing of 0.15 eV extrapolated to zero, and a dipole correction. Sites and saddles were run without spin, unless a test of each found a lower magnetic state. Each site and saddle is converged to 0.03 eV/Å on DFT's own forces, and each saddle's DFT curvature along its path is negative or nearly zero, unless a doubt says otherwise. Forces had an SCF tolerance of 1e-6 eV an atom, which is looser than the default. Each energy had the default, and the program's search for lower electronic states. In a magnetic slab that search keeps the order of the slab's moments.", "r²SCAN+rVV10": "Converged in the same way at its own lattice constant (+0.2%), with a cutoff of 510 eV. Its points began at PBEsol's, and it had no search of its own for other sites or paths.", "RPBE": "Converged in the same way at its own lattice constant (+1.4%), with a cutoff of 420 eV. Its points began at PBEsol's, and it had no search of its own for other sites or paths.", "search": "The learned potential PET-OMat-S v1.0.0, corrected to this case's 17 PBEsol points, proposed the structures. From 14 unlike places it found 2 sites and traced 5 paths between sites, and 3 exchanges with one surface atom, of which DFT followed the lowest if it came within about 0.6 eV of the hops. Every energy here is DFT's, but which sites a saddle joins, and the stability of each point in other directions, rest on that corrected potential. An exchange that DFT didn't follow can still end far below the adatom's lowest site.", "left_out": "The energies have no zero-point or thermal part, and no spin–orbit coupling. The cell is neutral, and the surface has no defects but those named."}, "known_errors": ["No measurement on a strained, capped, alloyed or partly covered metal was compared. Against 87 measured barriers on flat faces, mostly of metals, r²SCAN+rVV10's median error is 26% (0.08 eV), more often too high than too low, which misses our mark of 20%. Between cases that share an adatom or a substrate and differ by over 0.1 eV, it has the right order in 169 of 186 pairs, with a mean error of 47% of the mean difference. The measurements have errors too, and those of different laboratories sometimes differ severalfold. On the 67 that all three have, the median errors are 25% in r²SCAN+rVV10, 26% in PBEsol and 19% in RPBE.", "Against 26 measured adsorption energies of metal atoms, nearly all on metals, r²SCAN+rVV10's median error is 26% (0.53 eV; always guessing the measured median gives 15%), and it binds too strongly in 21. That misses our mark of 10%.", "A harder search from other starts, begun on another potential, was made for 24 random cases of this sort. It changed none of 31 barriers by over 0.03 eV, and 2 more had a value in only one of the searches. Rearranged structures are only met by chance, and it met one over 0.1 eV below the usual search's lowest in 1 of those cases. In one its lowest site was 1.6 eV (20%) higher.", "In 15 random cases on flat metals, two more layers with a finer k-mesh and more vacuum changed barriers by a mean of 0.01 eV (2% of their mean size) and at most 0.03 eV, and adsorption energies by a mean of 0.04 eV (1% or less of their mean size) and at most 0.14 eV. In 1 case the larger cell gave no barrier. In one more the two cells' lowest sites were unlike structures, 2.8 eV apart.", "In 11 random cases on flat metals, a wider cell changed barriers by a mean of 0.01 eV (3% of their mean size) and at most 0.07 eV, and adsorption energies by a mean of 0.04 eV (1% of their mean size) and at most 0.11 eV. In one more the two cells' lowest sites were unlike structures, 1.1 eV apart."], "meanings": "An adsorption energy is from the clean slab and the free atom, and is negative where the atom binds. A barrier for hopping is the highest saddle on the lowest route that was found from the adatom's lowest site to a copy of it, less that site's energy. A structure counts as rearranged, and not as a site, if an atom of the slab has left its place, or if the adatom lies over 2 Å below where it would touch the slab from above (by covalent radii).", "doubts": ["Some of these results are doubtful; see the notes after them."], "energies_eV": {"barrier for hopping, in the easiest direction": {"PBEsol": 1.372, "r²SCAN+rVV10": 1.18, "RPBE": 1.203}, "adsorption energy": {"PBEsol": -6.654, "r²SCAN+rVV10": -5.435, "RPBE": -5.334}}, "agreement_between_methods": ["The barrier for hopping spans 0.192 eV among these 3 methods, or 15% of their mean size.", "The adsorption energy spans 1.320 eV among these 3 methods, or 23% of their mean size.", "They agree on the sign of each energy that more than one of them gives."], "rates_per_second": {"about": "At 25, 100, 250 and 400 °C, for crossing one copy of that saddle from the site that its barrier counts from, by transition-state theory with no tunnelling or recrossing. Every method takes PBEsol's prefactors, which treat the adatom alone, on a held slab, as a quantum harmonic oscillator. The prefactors haven't been checked against measurements, and an error of 0.1 eV in a barrier changes a rate 49-fold at 25 °C and 5.6-fold at 400 °C.", "hopping, in the easiest direction": {"prefactor": "2.1e12, 2.1e12, 2.1e12, 2.1e12 (from vibrations of 2.3, 4.0 and 7.3 THz at the site, and 4.3 and 7.5 THz across the saddle)", "PBEsol": "1.3e-11, 6.1e-7, 1.3e-1, 1.1e2", "r²SCAN+rVV10": "2.4e-8, 2.4e-4, 8.9e0, 3.0e3", "RPBE": "9.6e-9, 1.2e-4, 5.4e0, 2.1e3", "fastest_over_slowest": "1.8e3, 3.9e2, 71, 27"}}, "routes_in_PBEsol": {"barrier for hopping, in the easiest direction": "Routes of this height span the whole plane. On the corrected potential one of them has 2 moves, of 1.7 and 3.8 Å, and advances by (5.5, 0.0) Å."}, "sites_and_saddles_in_PBEsol": {"lowest site": {"place": "0.3 Å from a long bridge (the lattice's own site)", "nearest_neighbours_A": "1 Cr at 2.21, 1 W at 2.50, 2 W at 2.74", "height_over_the_clean_slab's_outermost_atom_A": 1.67, "most_displaced_atom_of_the_slab": "W, by 0.08 Å", "adatom's_Bader_charge_e": -0.12, "adatom's_Hirshfeld_moment_muB": 0.0, "change_in_the_work_function_eV": -0.38, "atoms_around_the_adatom_A": "Mo 0.00 0.00 0.00; Cr -0.75 -1.06 -1.79; W 1.08 1.53 -1.65; W 1.97 -1.03 -1.60; W -1.63 1.51 -1.60; W 0.17 0.24 -3.82; W 0.18 -3.62 -1.66; W -3.47 -1.03 -1.66"}, "saddle of the hop": {"energy_over_the_lowest_site_eV": 1.372, "place": "a short bridge", "nearest_neighbours_A": "1 W at 2.36, 1 W at 2.37", "height_over_the_clean_slab's_outermost_atom_A": 1.87, "most_displaced_atom_of_the_slab": "W, by 0.10 Å", "adatom's_Bader_charge_e": -0.05, "adatom's_Hirshfeld_moment_muB": 0.0, "change_in_the_work_function_eV": -0.39, "adatom's_rough_share_of_the_motion_along_the_path": 0.94, "atoms_around_the_adatom_A": "Mo 0.00 0.00 0.00; W 1.45 -0.01 -1.86; W -1.44 -0.07 -1.87; W -0.41 -2.56 -1.80; Cr 0.43 2.48 -1.92; W -2.28 2.52 -1.83; Cr 2.33 -2.64 -1.96"}, "other site 1": {"energy_over_the_lowest_site_eV": 0.366, "place": "0.3 Å from a threefold site", "nearest_neighbours_A": "1 Cr at 2.17, 2 W at 2.54", "height_over_the_clean_slab's_outermost_atom_A": 1.69, "most_displaced_atom_of_the_slab": "Cr, by 0.08 Å", "adatom's_Bader_charge_e": -0.05, "adatom's_Hirshfeld_moment_muB": 0.0, "change_in_the_work_function_eV": -0.32, "atoms_around_the_adatom_A": "Mo 0.00 0.00 0.00; Cr 1.01 -0.71 -1.79; W 0.04 1.91 -1.67; W -1.78 -0.68 -1.67; W -2.69 1.90 -1.66; W 2.76 1.89 -1.67; W -0.86 -3.23 -1.67; W -0.87 0.61 -3.84; W 3.69 -0.68 -1.67; W 1.87 -3.25 -1.67"}}, "clean_surface": {"work_function_eV": {"PBEsol": 4.81, "r²SCAN+rVV10": 4.91, "RPBE": 4.58}, "top_layer's_d_band_centre_from_the_Fermi_level_eV": {"PBEsol": {"Cr": -0.05, "W": -0.0}}, "largest_Hirshfeld_moment_of_an_atom_muB": {"PBEsol": 0.0, "r²SCAN+rVV10": 2.65, "RPBE": 1.55}}, "free_atom": {"moment_muB": {"PBEsol": 6.0, "r²SCAN+rVV10": 6.0, "RPBE": 6.0}}, "notes_on_the_results": {"doubts": ["The clean slab is magnetic in r²SCAN+rVV10 (up to 2.65 μB on an atom) and RPBE (up to 1.55 μB on an atom), but not in PBEsol. That magnetism may be an error of the functional, which its values then carry."]}, "run_times": ["r²SCAN+rVV10 relaxation of a bulk metal in the DFT code (1 atoms): 9 s on 8 vCPUs (AMD EPYC).", "r²SCAN+rVV10 relaxation of a clean slab (64 atoms): 578 s on 16 vCPUs (AMD EPYC).", "PBEsol relaxation of a bulk metal in the DFT code (1 atoms): 8 s on 8 vCPUs (AMD EPYC).", "PBEsol relaxation of a clean slab, 2 runs (64 atoms): 174 to 847 s each on 16 vCPUs (Intel Xeon).", "search for sites and paths on the learned potential PET-OMat-S v1.0.0 (65 atoms): 302 s on 8 vCPUs (AMD EPYC).", "PBEsol single points that steer the search in the DFT code, 6 runs (65 atoms): 34 to 535 s each on 16 vCPUs (AMD EPYC, AMD EPYC 9755, Intel Xeon).", "search for sites and paths on the learned potential PET-OMat-S v1.0.0, corrected to the DFT points so far, 2 runs (65 atoms): 196 to 261 s each on 8 vCPUs (AMD EPYC).", "PBEsol points that settle a minimum, and its search for lower states, in the DFT code, 2 runs (65 atoms): 328 to 366 s each on 16 vCPUs (AMD EPYC).", "PBEsol points that settle a saddle, and its search for lower states, in the DFT code (65 atoms): 666 s on 16 vCPUs (Intel Xeon).", "PBEsol single point of a clean slab, with the search for lower states, in the DFT code (64 atoms): 390 s on 16 vCPUs (AMD EPYC).", "PBEsol states of a free atom in the DFT code (1 atoms): 10 s on 8 vCPUs (AMD EPYC).", "PBEsol single points for the adatom's vibrations in the DFT code, 2 runs (65 atoms): 126 to 234 s each on 16 vCPUs (AMD EPYC, AMD EPYC 9755).", "r²SCAN+rVV10 single point of a clean slab, with the search for lower states, in the DFT code (64 atoms): 1,708 s on 16 vCPUs (Intel Xeon Platinum 8488C).", "r²SCAN+rVV10 states of a free atom in the DFT code (1 atoms): 32 s on 8 vCPUs (AMD EPYC).", "r²SCAN+rVV10 points that settle a minimum, and its search for lower states, in the DFT code (65 atoms): 1,138 s on 16 vCPUs (AMD EPYC).", "r²SCAN+rVV10 points that settle a saddle, and its search for lower states, in the DFT code (65 atoms): 2,944 s on 16 vCPUs (Intel Xeon).", "RPBE relaxation of a bulk metal in the DFT code (1 atoms): 7 s on 8 vCPUs (AMD EPYC).", "RPBE relaxation of a clean slab, 2 runs (64 atoms): 76 to 450 s each on 16 vCPUs (AMD EPYC, Intel Xeon 6975P-C).", "RPBE single point of a clean slab, with the search for lower states, in the DFT code (64 atoms): 443 s on 16 vCPUs (AMD EPYC).", "RPBE states of a free atom in the DFT code (1 atoms): 9 s on 8 vCPUs (AMD EPYC).", "RPBE points that settle a minimum, and its search for lower states, in the DFT code (65 atoms): 1,646 s on 16 vCPUs (AMD EPYC).", "RPBE points that settle a saddle, and its search for lower states, in the DFT code (65 atoms): 701 s on 16 vCPUs (AMD EPYC)."]}